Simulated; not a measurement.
{"fragment": "Mo(CO)6", "formula": "MoC6O6", "covered_by": "H*, 18 in the cell, or 10.8 a nm²", "face": "Mo(321)", "about": "Part of a network of reactions for the thermal atomic layer deposition of Mo on itself. The slab was cut from the crystal at rev-vdW-DF2's lattice (a = 3.149 Å), and is 8.2 Å thick, with its lowest 45% of atoms held. It has narrow (110) terraces, between close-packed steps. In rev-vdW-DF2's tests of this slab with Cl, CO and an adatom, a finer k-mesh than the energies' moved an energy of adsorption by up to 0.02 eV (0.9%), a wider cell (where the site was the same) by 0.010 eV (0.5%), and more held layers by 0.007 eV (0.4%), where the percentages are of those energies' mean size.", "method": "Plane-wave PAW DFT in our DFT code. rev-vdW-DF2 made the structures and vibrations, from starts that learned potentials proposed, and r²SCAN+rVV10, optB88-vdW and RPBE are single points on those structures. optB88-vdW is close kin to rev-vdW-DF2, so their agreement shows little. RPBE has no dispersion, so it binds large fragments too weakly, to the slab and to each other. A star marks what is adsorbed. Energies are electronic, with no zero-point energy unless they say so. PET-MAD ran with D3 dispersion. The slab is Mo99, with its lowest 45 atoms held, in a cell of 1.67 nm² by 25 Å, with a dipole correction. Its k-mesh is 2×2 shifted for structures and 2×2 shifted for energies, which are extrapolated from a Gaussian smearing of 0.2 eV. Each energy had a search for lower electronic states. rev-vdW-DF2's also tested for a magnet, and the other methods have spin only where it found one. In a bond or a structure the slab's atoms are marked (s) and the layer's (l), and z is from the slab's highest atom under the layer alone. Atoms count as bonded within 1.22 times the sum of their covalent radii plus 0.1 Å, and hollows of different stacking aren't told apart. Wavenumbers are with the slab held still, so by the reduced mass the stretch of a bond to one of its atoms is too low, by up to about half where that atom is much the lighter. The layer is held still too, so the stretch of a heavy atom's bond to one of its light atoms can be several times too low. The layer's copies are spectators, and whatever the equation names is added to them. Every structure has that same count, which stay whole on the slab but are arranged anew, and its energy is taken against the layer alone, as its own search arranged it, which needn't be the lowest way. What is added can squeeze the spectators into the rest of a small cell, which can cost more than on a wide face at this coverage. Only a metal atom that is added, bare or in a complex, may bond to spectators, and not if one of its ligands is their like. Any other bond to one counts as another species, and so as another step. Whether such a layer would form, or last at a process's temperature, isn't tested here.", "the_layer_alone_in_rev-vdW-DF2": {"copies_by_their_bonds": {"H to 2 Mo": 9, "H to 3 Mo": 9}}, "known_errors": ["Against 9 binding energies of H, O and small molecules on Ru, Rh and Ir, derived from measurements, the mean absolute error was 0.33 eV (29% of the mean size) in rev-vdW-DF2, 0.49 (43%) in r²SCAN+rVV10, 0.33 (29%) in optB88-vdW and 0.29 (25%) in RPBE. In rev-vdW-DF2, all of them were too strong. RPBE's error is mostly that of NH₃ and two alkanes, which it binds too weakly or not at all. In rev-vdW-DF2, 7 differences between them of over 0.2 eV (0.61 on average) were 25% off, and 100% had the right sign. So rev-vdW-DF2 missed our pass mark (0.2 eV and 25%, with differences under 50% off and 85% right in sign). Trends between faces are barely tested. No measured case had a halogen, a precursor or a large ligand, or was on Mo or a compound.", "In all 26 whole reactions that were checked against tabulated enthalpies (of metal halides, carbonyls and RuO₄), all four methods put the way from the gaseous precursor to the film too far uphill, by a mean 1.6 to 1.9 eV a molecule (47% to 57% of the mean size). Their spread doesn't show this error, and how it's shared among the steps is unknown.", "That check is of clean faces. Among spectators only two values were checked, water's binding among O on Ru and CO's barrier to burning among O on Rh (with 0.44 of a layer, against the measured 0.5), and the mean absolute error was 0.18 eV (20% of the mean size) in rev-vdW-DF2, 0.33 (37%) in r²SCAN+rVV10, 0.18 (21%) in optB88-vdW and 0.27 (30%) in RPBE. These are too few for a pass.", "A lower arrangement may exist. A fragment that is no step's reactant has seldom had such a start.", "Of 161 random states and tops on covered faces, a search twice as long from another seed found one lower by over 0.1 eV for 29 (18%), by 1.12 eV at most, and only a higher one for 25. It found one for 1 of the 2 that had none.", "In 14 random cases with no spin in the narrower cells, VASP's r²SCAN+rVV10 gave the saddles' heights over their two ends within 0.008 eV of this program's on average (1.0% of their mean size), and 0.04 eV at worst."], "search": "The learned potential PET-MAD relaxed 56 starts, and then 48 changes to the lowest. The starts brought the free molecule down onto the layer or into a hole in it, or took its poses from the clean face, so a lower form may lie behind a barrier. Some were set aside, as it broke up (6 starts). Another learned potential relaxed the lowest again. DFT relaxed 5 of the proposed structures. The given state is from one that was taken from the path of a step.", "reaction": "Mo(CO)6(g) → Mo(CO)6*", "its_energy_eV": {"covered": {"rev-vdW-DF2": -3.67, "r²SCAN+rVV10": -4.16, "optB88-vdW": -3.09, "RPBE": -0.46, "range": "3.70 eV, 130% of their mean size (1.07 eV without RPBE)", "signs": "agree"}, "clean": {"rev-vdW-DF2": -5.35, "r²SCAN+rVV10": -5.97, "optB88-vdW": -4.94, "RPBE": -2.4}}, "rise_from_the_clean_face_eV": {"rev-vdW-DF2": 1.68, "r²SCAN+rVV10": 1.81, "optB88-vdW": 1.85, "RPBE": 1.94, "range": "0.26 eV, 14% of their mean size (0.17 eV without RPBE)", "signs": "agree"}, "entrance": "PET-MAD pressed the molecule through the layer onto the slab and lifted it off in several ways, and DFT relaxed only the highest point of the lowest one or two, with the height of its centre held and springs that keep its bonds from stretching far, which can raise it. A point whose layer then moved by over 0.8 Å is passed over, so the easiest way in may be lower. It lay 2.1 Å from the slab, and at -0.62 eV against the free molecule in rev-vdW-DF2. So no clear barrier over the gas was seen, but the potential may hide one further in. In rev-vdW-DF2 it takes 0.6 eV/Å to hold it there, so it's on a steep slope, and the top lies elsewhere. The layer moved by up to 0.4 Å in that relaxation, so a point further in may lie higher.", "in_rev-vdW-DF2": {"bonded": "Mo to 6 Mo; C to 3 Mo (×2); O to 1 Mo (×2); C to 4 Mo; O to 3 Mo; C to 2 Mo", "bonded_on_the_clean_face": "Mo to 5 Mo; C to 3 Mo (×2); O to 2 Mo (×3); C to 4 Mo; C to 2 Mo", "bonds_to_the_slab_Å": {"Mo1–Mo(s)": [2.94, 2.98, 2.98, 3.01, 3.08, 3.4], "C2–Mo(s)": [2.07, 2.25, 2.31], "O3–Mo(s)": [2.1], "C4–Mo(s)": [2.21, 2.23, 2.26], "O5–Mo(s)": [2.09], "C10–Mo(s)": [2.13, 2.21, 2.23, 2.23], "O11–Mo(s)": [2.15, 2.22, 2.31], "C12–Mo(s)": [2.34, 2.57]}, "own_bonds_Å": {"Mo1–C2": 2.46, "C2–O3": 1.29, "Mo1–C4": 2.19, "C4–O5": 1.3, "Mo1–C6": 2.04, "C6–O7": 1.15, "Mo1–C8": 2.01, "C8–O9": 1.15, "Mo1–C10": 2.26, "C10–O11": 1.42, "Mo1–C12": 2.11, "C12–O13": 1.19}, "bader_charge_e": -3.34, "bader_charges_e": {"Mo1": 1.2, "C2": -0.01, "O3": -1.07, "C4": -0.05, "O5": -1.06, "C6": 0.94, "O7": -1.07, "C8": 0.94, "O9": -1.08, "C10": -0.49, "O11": -1.03, "C12": 0.52, "O13": -1.07}, "work_function_eV": {"the_layer_alone": 5.09, "with_it": 5.31}, "wavenumbers_cm-1": "48 57 72 77 94 120 130 144 166 172 181 226 277 280 303 320 333 355 363 369 377 387 388 394 411 435 439 459 473 493 518 530 551 828 1193 1227 1757 2011 2036", "to_the_nearest_spectators_Å": ["C12–H(l) 2.38", "O5–H(l) 2.66", "O3–H(l) 2.69"], "structure_Å": "Mo1 0.00 0.00 1.15; C2 2.35 0.42 0.55; O3 3.21 0.76 1.44; C4 -1.24 1.80 0.99; O5 -1.71 2.63 1.87; C6 0.78 1.21 2.59; O7 1.13 1.90 3.43; C8 -1.29 -0.43 2.63; O9 -2.00 -0.68 3.49; C10 -1.61 -1.15 0.06; O11 -2.22 -2.29 0.66; C12 0.94 -1.67 2.05; O13 1.21 -2.28 3.02; Mo(s) -0.24 -0.81 -1.66; Mo(s) 2.05 0.56 -1.50; Mo(s) -2.30 0.75 -0.64; Mo(s) 0.07 2.26 -0.80; Mo(s) -0.23 -2.90 0.12; Mo(s) 2.13 -1.77 0.04; Mo(s) 4.55 -0.09 0.06; Mo(s) -1.87 3.75 0.12; Mo(s) -2.67 -2.14 -1.61; Mo(s) -2.61 -4.38 0.01; H(l) 1.48 -3.51 0.64; H(l) -1.06 5.11 1.18; H(l) 5.87 0.34 1.34"}, "doubts": ["Some of these results are doubtful; see the notes after them."], "notes_on_the_results": {"doubts": ["On PET-MAD 6 of 56 starts of Mo(CO)6* broke up, so it may split where it reaches the slab, as most of those starts put it in a ready hole in the layer. Its state is only the lowest that stayed whole.", "In rev-vdW-DF2 2 of 4 starts of Mo(CO)6* on the clean face didn't stay as they were. The lowest of those became Mo(CO)4* + 2 CO*, 1.09 eV below the given state, which may be short-lived."]}, "run_times": ["a search for a fragment's layers with the learned potential PET-MAD (139 atoms): 1,909 s on 16 vCPUs (AMD EPYC).", "anneals by molecular dynamics, and relaxations with a learned potential, and not DFT (117 atoms): 124 s on one shared H100.", "relaxations with a learned potential, and not DFT, 2 runs (117 to 130 atoms): 2 s each on one shared H100.", "rev-vdW-DF2 relaxation of a slab in our DFT code, 9 runs (117 to 130 atoms): 101 to 713 s each on 16 vCPUs (AMD EPYC, Intel Xeon).", "rev-vdW-DF2 single point on a slab in our DFT code, with a search for lower electronic states, 8 runs (117 to 130 atoms): 66 to 1,770 s each on 16 vCPUs (AMD EPYC, Intel Xeon).", "a search for a fragment's poses with the learned potential PET-MAD (112 atoms): 2,072 s on 16 vCPUs (Intel Xeon).", "a search for a fragment's poses among spectators with the learned potential PET-MAD (130 atoms): 2,774 s on 16 vCPUs (Intel Xeon).", "r²SCAN+rVV10 single point on a slab in our DFT code, with a search for lower electronic states, 4 runs (117 to 130 atoms): 314 to 510 s each on 16 vCPUs (AMD EPYC, Intel Xeon).", "optB88-vdW single point on a slab in our DFT code, with a search for lower electronic states, 4 runs (117 to 130 atoms): 72 to 156 s each on 16 vCPUs (AMD EPYC, Intel Xeon).", "RPBE single point on a slab in our DFT code, with a search for lower electronic states, 4 runs (117 to 130 atoms): 67 to 241 s each on 16 vCPUs (AMD EPYC, Intel Xeon).", "rev-vdW-DF2 force constants of an adsorbate by finite differences in our DFT code, 3 runs (130 atoms): 870 to 2,536 s each on 16 vCPUs (AMD EPYC, Intel Xeon).", "rev-vdW-DF2 relaxation with a molecule's height held in our DFT code, with the learned potential PET-MAD choosing the steps, 2 runs (130 atoms): 585 to 937 s each on 16 vCPUs (AMD EPYC)."]}